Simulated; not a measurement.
{"formula": "Y3Co", "space_group": "C2/m", "property": "magnetic ground state among collinear orders", "method": {"name": "r²SCAN", "program": "dft", "known_error": "On metals of V to Ni other than oxides and halides in our tests, it told rightly whether a magnet has a net moment or is an antiferromagnet in 82 of 96, made strong magnets' net moments 14% too large on average, and gave moments to 13 of 22 that have no magnetic order. Its competing phases and elements may have used any of our builds. Put on one zero, their energies agreed within 0.13 meV per atom in nine of ten, but about one magnetic run in fifty ended in another state."}, "notes": ["The moments are spins alone, and a site's is that within a sphere whose radius is about 0.4 of its atom's shortest bond.", "A label such as Y1 counts that element's sites, in the structure's order.", "The polarisation is averaged over about 0.1 eV.", "Moments that are too large can reverse the polarisation's sign, as they do in iron.", "r²SCAN puts the magnetic metals Cr, Fe and Co too low in energy beside many of their compounds, so one that has been made can seem unstable, most of all where that element is among its competing phases.", "In our tests r²SCAN made most magnetic metals' net moments too large, a few by over half. A weak moment can be several times too large, and even a large one may not be real."], "caution": "Some of these results are doubtful; see the notes after them.", "structure": {"cell": {"a": 12.401, "b": 3.596, "c": 19.469, "beta": 94.83}, "sites": [["Y", "4i", 0.0807, 0, 0.3805], ["Y", "4i", 0.0826, 0, 0.8812], ["Y", "4i", 0.3541, 0, 0.4536], ["Y", "4i", 0.3546, 0, 0.9548], ["Y", "4i", 0.3641, 0, 0.2769], ["Y", "4i", 0.3657, 0, 0.7773], ["Co", "4i", 0.2484, 0, 0.1419], ["Co", "4i", 0.2506, 0, 0.6423]], "relaxed_in": "r²SCAN", "starting_structure": "a calculated one from the Alexandria database"}, "values": {"magnetic_order": "ferrimagnetic", "kind_of_order_is_decided_in_this_method": true, "net_moment_μB_per_formula_unit": 0.56, "magnetisation_T": 0.06, "site_moments_μB": {"Y1": 0.19, "Y6": -0.03, "Y5": 0.05, "Y3": 0.15, "Co1": 1.29, "Co2": -1.28}, "spin_polarisation_at_fermi_level_percent": 12, "list_of_orders_from_another_structure_or_filling": [{"order": "parallel spins", "energy_meV_per_magnetic_atom": 0}, {"order": "the ground state's order (spins opposed in none of the Co–Co pairs at 3.65 Å, half at 5.05 Å and none at 6.51 Å)", "energy_meV_per_magnetic_atom": 14.2}, {"order": "spins opposed in none of the Co–Co pairs at 3.65 Å, half at 5.05 Å and all at 6.51 Å", "energy_meV_per_magnetic_atom": 15.6}, {"order": "spins opposed in none of the Co–Co pairs at 3.65 Å, all at 5.05 Å and none at 6.51 Å", "energy_meV_per_magnetic_atom": 18.1}, {"order": "spins opposed in all of the Co–Co pairs at 3.65 Å, half at 5.05 Å and half at 6.51 Å", "energy_meV_per_magnetic_atom": 97}]}, "ground_state": {"method": "r²SCAN", "program": "dft", "energy_above_hull_meV_per_atom": 12}, "notes_on_the_results": {"notes": ["By their coarse meshes of k-points, the list's energies can be several meV off.", "The runs in the list of orders had another structure, spin state or filling of the orbitals than the ground state, so their energies don't measure the coupling of its spins.", "The crystal's relaxation began in space group Cmcm with 8 atoms in the primitive cell, and didn't keep that symmetry.", "Spins are parallel out to 3.60 Å, and opposed in all of the Co1–Co2 pairs at 4.57 Å and in none of the Co1–Co1 pairs at 5.81 Å.", "This is the lowest state found from ten collinear starts. The list's distances and energies, per Co, are from rougher runs with fewer k-points, on the structure to which parallel spins first relaxed. With the two compared states relaxed and with the full k-points, this state lies 29 meV per Co below parallel spins. The list leaves out further states, from +50 up.", "This order ends lower than in the list, after a relaxation that strains the crystal by up to 5.9% and shifts atoms by up to 0.33 Å.", "Parallel spins gain 79 meV per Co by a distortion that changes the crystal's symmetry, to which an opposed order led, and the comparison allows for that."]}}